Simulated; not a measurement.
{"formula": "YPd3", "space_group": "Pm-3m", "property": "relaxed structure and ground state", "method": {"name": "r²SCAN+D3", "program": "dft", "in_general": "The crystal is relaxed with density functional theory in a plane-wave PAW code, using r²SCAN+D3, with spin. That is r²SCAN, a meta-GGA functional, with the D3(BJ) correction for dispersion forces. DFT starts from a learned potential's guess (PET-MAD or PET-OMat) where that lies near the starting structure, and from the starting structure too where the guess goes far. A few collinear magnetic orders are tried wherever a moment survives, and the relaxation keeps the starting symmetry unless such an order lowers it. All this is at 0 K, for perfectly ordered crystals, without zero-point energy, spin–orbit coupling or a Hubbard U. D3 adds an attraction between pairs of atoms, whose strength goes by their elements and their numbers of neighbours. It is used with Becke–Johnson damping and without its three-body term. D4 has one, but its pair terms differ too, since they depend on charges and have other fitted numbers. In the binding between layers, chains or molecules, that difference outweighed the triples in about half of 38 crystals that we compared. For some elements the pairs' strength can change abruptly with the number of neighbours, which put steps of up to 75 meV per atom in the energies of their measured crystals as we scaled the cells. Such steps turned up with Cr, Mn, Fe, Co, Ni, Ge, Mo, Tc, Ru, Pd, In, Sn, W, Re, Tl and Pb, though seldom with some of them."}, "notes": ["The dispersion term of r²SCAN+D3 can change abruptly with an atom's number of neighbours. As we scaled measured crystals' cells, this put steps of up to 2 meV per atom in the energies of some with Pd. We didn't check this crystal or its elements' references for such a step. One could make its cell and energy wrong."], "structure": {"cell": {"a": 4.069}, "sites": [["Y", "1a", 0, 0, 0], ["Pd", "3c", 0, 0.5, 0.5]], "relaxed_in": "r²SCAN+D3", "starting_structure": "a measured one from the Crystallography Open Database", "before_relaxation": {"space_group": "Pm-3m", "cell": {"a": 4.068}, "sites": [["Y", "1a", 0, 0, 0], ["Pd", "3c", 0, 0.5, 0.5]]}}, "values": {"volume_Å3_per_atom": 16.84, "density_g_per_cm3": 10.06, "formation_energy_eV_per_atom": -0.892, "band_gap_eV": 0.0, "magnetic_order": "none"}, "measured": ["Measured at an unlisted temperature: a = 4.068 Å (Loebich and Raub, Journal of the Less-Common Metals 30, 47, 1973; COD 1522384). The relaxed volume is 0.1% larger."], "notes_on_the_results": {"notes": ["Relaxed YPd₃: space group Pm-3m, 4 atoms in the primitive cell, 16.84 Å³ per atom, 10.06 g/cm³", "Neighbours: Y has 12 Pd at 2.88 Å [cuboctahedron]. Pd has 4 Y at 2.88 Å and 8 Pd at 2.88 Å [cuboctahedron].", "Formation energy: −0.892 eV per atom, from hcp Y (space group P6_3/mmc, ferromagnetic in r²SCAN+D3, unlike the real metal; the moments lower it by about 40 meV per atom) and fcc Pd (space group Fm-3m, ferromagnetic in r²SCAN+D3, unlike the real metal; the moments lower it by about 10 meV per atom).", "Magnetism: no moments. No lower state came from starting with parallel spins.", "Band gap (r²SCAN+D3): none, so it is a metal. The density of states at the Fermi level, averaged over about 0.1 eV, is 0.32 per eV per atom."]}, "run_times": {"this_calculation": ["r²SCAN+D3 single point, 4 runs (4 atoms): from 4 s (128 k-points, spin-polarised) to 5 s (500 k-points, spin-polarised, light settings) on 4 vCPUs (AMD EPYC), summing to 17 s.", "r²SCAN+D3 relaxation, 2 runs (4 atoms): 6 s (9×9×9 k-mesh, 5 steps) and 9 s (3,456 k-points, 4 steps) on 4 vCPUs (AMD EPYC).", "r²SCAN+D3 single point with band energies (4 atoms, 686 k-points, bands at 140 k-points): 6 s on 4 vCPUs (AMD EPYC).", "s-dftd3, D3 dispersion energies at several volumes (4 atoms): 1 s on 4 vCPUs (AMD EPYC).", "Together these used 2.6 vCPU-minutes."]}}